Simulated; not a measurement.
{"formula": "PtGeSe", "space_group": "Pca2_1", "property": "point defect", "of": {"defect": "N on Se's site"}, "method": {"name": "r²SCAN supercell at one k-point, searched from several starting structures in PBEsol, corrected for its size, and set against HSE06's band edges", "program": "VASP 6.6.1, with our DFT code for the band edges and the permittivity, and pydefect 0.10.1 for the correction", "known_error": "Twenty-four acceptors' levels were 0.26 eV from measured ones on average, and mostly too deep; formation energies were 0.5 eV off for Schottky and Frenkel pairs, nearly all in halides, and a like calculation of neutral oxygen vacancies was 0.8 eV off."}, "notes": ["Charges from +3 to −1 were calculated, in a supercell of 48 atoms whose images lie 10.5 Å apart. There, at one mean-value k-point, away from Γ, VASP relaxed 13 defect structures with PBEsol, and then, with r²SCAN, the best at each charge that the defect held. A relaxation stops, often at its first step in the second functional, once it is predicted to gain under 4 meV more in the first or 8 meV in the second, and that gain is counted. One that runs out of steps may have up to 50 meV left. The size correction (after Kumagai and Oba) uses a static permittivity of 23 to 26 by axis.", "N₂ is taken as no richer than at 1000 K and 1 bar, and all else is at 0 K.", "Only the nearest neighbours are listed, so longer bonds may be left out."], "caution": "Some of these results are doubtful; see the notes after them.", "values": {"host_band_gap_eV": 0.85, "stable_charges": [0, -1], "transition_levels": [{"charges": "0/-1", "above_valence_band_eV": 0.42, "below_conduction_band_eV": 0.44}], "formation_energy_with_fermi_level_at_valence_band_top_eV": {"0": 3.72, "-1": 4.14}, "formation_energy_with_fermi_level_in_mid_gap_eV": 3.71, "growth_for_these_energies": {"favours_the_defect": "most", "chemical_potentials_from_elements_at_0_K_eV": {"N": -1.03, "Se": -0.91}, "in_equilibrium_with": ["N₂ gas at 1000 K and 1 bar", "solid PtGe from the Materials Project"]}, "unpaired_electrons": {"0": 1, "-1": 0}, "capture_of_a_carrier": {"charge_before": 0, "captures": "electron", "zero_phonon_line_eV": 0.44, "relaxation_energy_eV": 0.45, "mean_phonon_energy_meV": 24, "huang_rhys_factor": 18.6, "classical_barrier_to_nonradiative_capture_eV": 0.0, "emission_peak_if_radiative_eV": null, "emission_width_at_300_K_eV": null}}, "structure": {"cell": {"a": 6.054, "b": 6.111, "c": 6.025}, "sites": [["Pt", "4a", -0.0095, 0.2605, 0], ["Ge", "4a", 0.1177, 0.6253, 0.1212], ["Se", "4a", 0.1166, 0.1368, 0.3886]], "relaxed_in": "r²SCAN", "starting_structure": "a measured one from the Crystallography Open Database"}, "ground_state": {"method": "r²SCAN", "program": "our DFT code", "energy_above_hull_meV_per_atom": 0, "magnetic_order": "none"}, "notes_on_the_results": {"notes": ["Aligned by the mean electrostatic potential, HSE06's valence-band top lies 0.16 eV below r²SCAN's, and its conduction-band bottom 0.08 eV above r²SCAN's, whose gap is 0.61 eV with the supercell's settings. These values leave out spin–orbit coupling, which hardly changes the ground state's gap. Unless it is said below, a deep level stays put while those edges move, so its depth changes by that edge's shift.", "At a charge of −1, it has 1 Ge at 1.94 Å and 3 Pt at 2.39 to 2.53 Å, where Se had 1 Ge at 2.47 Å and 3 Pt at 2.58 to 2.60 Å. At a charge of 0, with one unpaired electron and 70% of the atoms' spin on one N, it has 1 Ge at 1.96 Å and 2 Pt at 2.23 to 2.30 Å, where Se had 1 Ge at 2.47 Å and 3 Pt at 2.58 to 2.60 Å (of which 1 Pt is now 3.27 Å away), and lies 0.6 Å off the site.", "At a charge of 0 the defect can capture an electron from the conduction-band bottom, which frees 0.44 eV. The atoms then move, by 4.8 amu^½ Å in mass-weighted distance, and give 0.45 eV to phonons, which is more than that, so it gives off no light. Of that relaxation, 0.03 eV is the correction for the cell's size, mostly for the ions' polarisation beyond it. The motion and its forces are only those within the cell. By the forces that set off that motion, the phonons' mean energy is 24 meV, and so the Huang–Rhys factor is 19. The two states' parabolas cross 0.00 eV up, which is the classical barrier to capture without light. Any error in HSE06's gap passes into these energies. Stiff modes rule the phonons' mean energy, so the Huang–Rhys factor is a lower bound. In our tests in GaN, this method's emission peaks were 0.15 to 0.9 eV too low.", "With the Fermi level at the valence-band top, the formation energy is 5.64 eV at a charge of +3, 5.02 eV at +2 and 5.26 eV at +1. By these runs those charges are never stable, and in a larger cell the defect may not keep them.", "The remaining notes are on the crystal's structure and ground state.", "At its size, the gap in r²SCAN is typically 20 to 40% too narrow, by our tests, and can be under half the real one."]}, "run_times": {"this_property": ["Our DFT code, HSE06 single point with band energies (12 atoms, 5×5×5 k-mesh, bands at 6 k-points): 4.4 min on 16 vCPUs (AMD EPYC).", "Our DFT code, HSE06 single point (12 atoms, 5×5×5 k-mesh): 2.8 min on 16 vCPUs (AMD EPYC).", "Our DFT code, r²SCAN single point with band energies (12 atoms, 5×5×5 k-mesh, bands at 4 k-points): 18 s on 4 vCPUs (AMD EPYC).", "Our DFT code, r²SCAN DFPT Γ-point phonons, permittivity and Born charges with their ground state (12 atoms, 96 k-points, 8×8×8 k-mesh for the density and further k-points of its own for the field's response): 3.2 min on 16 vCPUs (AMD EPYC).", "pydefect, finite-size charge corrections, 16 runs: 2 s each on 4 vCPUs, summing to 32 s.", "Its runs, timed or not, include those on the perfect crystal, and any on an element, but not those behind its hull of competing phases."]}}